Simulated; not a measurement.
{"material": "amorphous Ba₀.₇Ta₀.₃O₁.₄₅ on 4H-SiC", "family": "amorphous insulators on GaN and silicon carbide", "design": {"channel": "4H-SiC", "host": "Ba", "guest": "Ta", "share": 0.3, "nitrogen": 0}, "what": "one periodic stack of amorphous Ba₀.₇Ta₀.₃O₁.₄₅ and 4H-SiC(0001), with two interfaces", "formula": "Ba24Ta10C120H24O61Si120", "method": "Quenched from the melt with the learned potential PET-MAD, and partly relaxed in r²SCAN with the channel's inner planes held. The barriers use this stack's line-up, HSE06 edges for the channel, and dielectric-dependent PBE0 edges for the vibrating glass. The channel is two mirrored halves, whose backs are capped with hydrogen and face each other across a gap.", "check_against_measurements": {"summary": "Barriers for holes were compared with 18 photoemission values from three groups, mostly of simple oxides on GaN. A change of insulator within one group's values was 0.63 eV off, against 1.03 eV for predicting no change, but among the metal oxides alone it was hardly better than predicting no change. Barriers for electrons failed the same check (1.6 eV off, no better than no change), and oxynitrides, the interface's own dipole and the other properties are unchecked.", "properties": {"barrier for holes": {"bar": "missed, with an error in a change of 0.63 eV, where 0.5 was allowed and predicting no change gives 1.03", "least_change_taken_as_resolved": "0.65 eV"}}, "failed": {"barrier for electrons": "an error in a change of 1.63 eV, against a bar of 0.50 and 1.60 for predicting no change"}}, "known_limit": "Against 12 measured cases on GaN and SiC, ten of this method's conduction edges were within about 0.8 eV, as often high as low. MgO's was about 3 eV too low, and that of an oxide of Al and Ti 1.5 eV too high. So a change in the barrier for electrons between insulators was no better than predicting none.", "caveats": ["By our own rule, a cell is partly crystallised if its cations' strongest Bragg peak is over half a perfect crystal's. Glassy ones have 0.15 to 0.4 of it, and some lie between.", "The hybrid's gaps of these glasses can miss those of real films by about 2 eV either way. Silica's is 9.9 eV against a measured 8.9 (Afanas'ev and Stesmans, 2000), and MgO's barriers on GaN are 2.3 eV for holes and 0.1 for electrons, against a measured 1.2 and 2.8 (Supardan and colleagues, 2019)."], "quench_ps": 13.8, "partly_crystallised": false, "strongest_bragg_peak_of_the_cations": 0.426, "barriers_ev": {"electrons": 1.439, "holes": 0.537}, "r2scan_gap_at_one_k_point_ev": 1.223, "largest_force_left_ev_angstrom": 0.091, "structure_from_learned_potential": {"lattice_angstrom": [[9.228, 5.328, 0.0], [-9.228, 5.328, 0.0], [0.0, 0.0, 47.339]], "sites_fractional": [["Si", 0.0041, 0.5049, 0.5816], ["Si", 0.1669, 0.8332, 0.5812], ["Si", 0.9987, 0.01, 0.58], ["Si", 0.1673, 0.3358, 0.5788], ["Si", 0.3401, 0.6693, 0.5794], ["Si", 0.3316, 0.1671, 0.579], ["Si", 0.4964, 0.4967, 0.5777], ["Si", 0.6691, 0.8397, 0.5779], ["Si", 0.4992, 0.0017, 0.5795], ["Si", 0.6591, 0.3278, 0.5801], ["Si", 0.8332, 0.6682, 0.5715], ["Si", 0.8343, 0.1715, 0.5795], ["C", 0.1699, 0.6689, 0.5668], ["C", 0.3315, 0.0003, 0.5663], ["C", 0.1671, 0.169, 0.5655], ["C", 0.3334, 0.5007, 0.565], ["C", 0.5019, 0.8372, 0.5654], ["C", 0.4984, 0.3326, 0.5652], ["C", 0.6647, 0.6672, 0.5655], ["C", 0.8336, 0.0048, 0.5653], ["C", 0.6665, 0.1677, 0.5659], ["C", 0.8315, 0.4986, 0.5672], ["C", 0.0001, 0.8381, 0.567], ["C", 0.0012, 0.3375, 0.5663], ["Si", 0.1677, 0.6669, 0.5266], ["Si", 0.333, 0.9997, 0.5262], ["Si", 0.1668, 0.1672, 0.5258], ["Si", 0.3325, 0.4996, 0.5255], ["Si", 0.5, 0.8346, 0.5257], ["Si", 0.4992, 0.3324, 0.5256], ["Si", 0.6657, 0.6666, 0.5248], ["Si", 0.8335, 0.0016, 0.5257], ["Si", 0.6664, 0.1664, 0.526], ["Si", 0.8331, 0.4987, 0.5257], ["Si", 0.001, 0.8351, 0.5256], ["Si", 0.0006, 0.3344, 0.5262], ["C", 0.1667, 0.5, 0.5125], ["C", 0.3333, 0.8333, 0.5125], ["C", 0.1667, 1.0, 0.5125], ["C", 0.3333, 0.3333, 0.5125], ["C", 0.5, 0.6667, 0.5125], ["C", 0.5, 0.1667, 0.5125], ["C", 0.6667, 0.5, 0.5125], ["C", 0.8333, 0.8333, 0.5125], ["C", 0.6667, 1.0, 0.5125], ["C", 0.8333, 0.3333, 0.5125], ["C", 0.0, 0.6667, 0.5125], ["C", 0.0, 0.1667, 0.5125], ["Si", 0.1667, 0.5, 0.4725], ["Si", 0.3333, 0.8333, 0.4725], ["Si", 0.1667, 1.0, 0.4725], ["Si", 0.3333, 0.3333, 0.4725], ["Si", 0.5, 0.6667, 0.4725], ["Si", 0.5, 0.1667, 0.4725], ["Si", 0.6667, 0.5, 0.4725], ["Si", 0.8333, 0.8333, 0.4725], ["Si", 0.6667, 1.0, 0.4725], ["Si", 0.8333, 0.3333, 0.4725], ["Si", 0.0, 0.6667, 0.4725], ["Si", 0.0, 0.1667, 0.4725], ["C", 0.1667, 0.6667, 0.4592], ["C", 0.3333, 0.0, 0.4592], ["C", 0.1667, 0.1667, 0.4592], ["C", 0.3333, 0.5, 0.4592], ["C", 0.5, 0.8333, 0.4592], ["C", 0.5, 0.3333, 0.4592], ["C", 0.6667, 0.6667, 0.4592], ["C", 0.8333, 0.0, 0.4592], ["C", 0.6667, 0.1667, 0.4592], ["C", 0.8333, 0.5, 0.4592], ["C", 0.0, 0.8333, 0.4592], ["C", 0.0, 0.3333, 0.4592], ["Si", 0.1667, 0.6667, 0.4193], ["Si", 0.3333, 0.0, 0.4193], ["Si", 0.1667, 0.1667, 0.4193], ["Si", 0.3333, 0.5, 0.4193], ["Si", 0.5, 0.8333, 0.4193], ["Si", 0.5, 0.3333, 0.4193], ["Si", 0.6667, 0.6667, 0.4193], ["Si", 0.8333, 0.0, 0.4193], ["Si", 0.6667, 0.1667, 0.4193], ["Si", 0.8333, 0.5, 0.4193], ["Si", 0.0, 0.8333, 0.4193], ["Si", 0.0, 0.3333, 0.4193], ["C", 1.0, 0.5, 0.4061], ["C", 0.1667, 0.8333, 0.4061], ["C", 0.0, 0.0, 0.4061], ["C", 0.1667, 0.3333, 0.4061], ["C", 0.3333, 0.6667, 0.4061], ["C", 0.3333, 0.1667, 0.4061], ["C", 0.5, 0.5, 0.4061], ["C", 0.6667, 0.8333, 0.4061], ["C", 0.5, 1.0, 0.4061], ["C", 0.6667, 0.3333, 0.4061], ["C", 0.8333, 0.6667, 0.4061], ["C", 0.8333, 0.1667, 0.4061], ["Si", 1.0, 0.5, 0.3661], ["Si", 0.1667, 0.8333, 0.3661], ["Si", 0.0, 0.0, 0.3661], ["Si", 0.1667, 0.3333, 0.3661], ["Si", 0.3333, 0.6667, 0.3661], ["Si", 0.3333, 0.1667, 0.3661], ["Si", 0.5, 0.5, 0.3661], ["Si", 0.6667, 0.8333, 0.3661], ["Si", 0.5, 1.0, 0.3661], ["Si", 0.6667, 0.3333, 0.3661], ["Si", 0.8333, 0.6667, 0.3661], ["Si", 0.8333, 0.1667, 0.3661], ["C", 0.1667, 0.6667, 0.3528], ["C", 0.3333, 0.0, 0.3528], ["C", 0.1667, 0.1667, 0.3528], ["C", 0.3333, 0.5, 0.3528], ["C", 0.5, 0.8333, 0.3528], ["C", 0.5, 0.3333, 0.3528], ["C", 0.6667, 0.6667, 0.3528], ["C", 0.8333, 0.0, 0.3528], ["C", 0.6667, 0.1667, 0.3528], ["C", 0.8333, 0.5, 0.3528], ["C", 0.0, 0.8333, 0.3528], ["C", 0.0, 0.3333, 0.3528], ["H", 0.1667, 0.6667, 0.3302], ["H", 0.3333, 0.0, 0.3302], ["H", 0.1667, 0.1667, 0.3302], ["H", 0.3333, 0.5, 0.3302], ["H", 0.5, 0.8333, 0.3302], ["H", 0.5, 0.3333, 0.3302], ["H", 0.6667, 0.6667, 0.3302], ["H", 0.8333, 0.0, 0.3302], ["H", 0.6667, 0.1667, 0.3302], ["H", 0.8333, 0.5, 0.3302], ["H", 0.0, 0.8333, 0.3302], ["H", 0.0, 0.3333, 0.3302], ["Si", 0.9969, 0.4977, 0.0001], ["Si", 0.1726, 0.8334, 0.9984], ["Si", 0.0048, 0.9984, 0.9973], ["Si", 0.1624, 0.3381, 0.9992], ["Si", 0.3314, 0.6668, 0.0087], ["Si", 0.3348, 0.1696, 0.0079], ["Si", 0.4968, 0.4998, 0.9985], ["Si", 0.6657, 0.8299, 0.9978], ["Si", 0.5052, 0.0085, 0.9999], ["Si", 0.6695, 0.3327, 0.9999], ["Si", 0.834, 0.6678, 0.9977], ["Si", 0.834, 0.167, 0.9984], ["C", 0.1639, 0.6655, 0.0141], ["C", 0.3355, 0.0021, 0.0134], ["C", 0.1672, 0.1711, 0.0124], ["C", 0.3317, 0.4994, 0.0137], ["C", 0.4999, 0.8365, 0.0127], ["C", 0.5027, 0.336, 0.0134], ["C", 0.6649, 0.665, 0.0123], ["C", 0.835, 0.9988, 0.0112], ["C", 0.67, 0.1677, 0.0138], ["C", 0.8328, 0.5011, 0.0129], ["C", 0.0044, 0.8335, 0.012], ["C", 0.9975, 0.3321, 0.0136], ["Si", 0.1647, 0.6661, 0.0542], ["Si", 0.3336, 0.9999, 0.0539], ["Si", 0.1654, 0.167, 0.0535], ["Si", 0.333, 0.4993, 0.054], ["Si", 0.5014, 0.8348, 0.0537], ["Si", 0.5018, 0.3349, 0.0538], ["Si", 0.6671, 0.6668, 0.0523], ["Si", 0.8337, 0.9992, 0.0519], ["Si", 0.6681, 0.1672, 0.0532], ["Si", 0.8332, 0.5002, 0.0528], ["Si", 0.0001, 0.833, 0.0522], ["Si", 0.9988, 0.3326, 0.0531], ["C", 0.1667, 0.5, 0.0664], ["C", 0.3333, 0.8333, 0.0664], ["C", 0.1667, 1.0, 0.0664], ["C", 0.3333, 0.3333, 0.0664], ["C", 0.5, 0.6667, 0.0664], ["C", 0.5, 0.1667, 0.0664], ["C", 0.6667, 0.5, 0.0664], ["C", 0.8333, 0.8333, 0.0664], ["C", 0.6667, 1.0, 0.0664], ["C", 0.8333, 0.3333, 0.0664], ["C", 0.0, 0.6667, 0.0664], ["C", 0.0, 0.1667, 0.0664], ["Si", 0.1667, 0.5, 0.1064], ["Si", 0.3333, 0.8333, 0.1064], ["Si", 0.1667, 1.0, 0.1064], ["Si", 0.3333, 0.3333, 0.1064], ["Si", 0.5, 0.6667, 0.1064], ["Si", 0.5, 0.1667, 0.1064], ["Si", 0.6667, 0.5, 0.1064], ["Si", 0.8333, 0.8333, 0.1064], ["Si", 0.6667, 1.0, 0.1064], ["Si", 0.8333, 0.3333, 0.1064], ["Si", 0.0, 0.6667, 0.1064], ["Si", 0.0, 0.1667, 0.1064], ["C", 0.1667, 0.6667, 0.1197], ["C", 0.3333, 0.0, 0.1197], ["C", 0.1667, 0.1667, 0.1197], ["C", 0.3333, 0.5, 0.1197], ["C", 0.5, 0.8333, 0.1197], ["C", 0.5, 0.3333, 0.1197], ["C", 0.6667, 0.6667, 0.1197], ["C", 0.8333, 0.0, 0.1197], ["C", 0.6667, 0.1667, 0.1197], ["C", 0.8333, 0.5, 0.1197], ["C", 0.0, 0.8333, 0.1197], ["C", 0.0, 0.3333, 0.1197], ["Si", 0.1667, 0.6667, 0.1596], ["Si", 0.3333, 0.0, 0.1596], ["Si", 0.1667, 0.1667, 0.1596], ["Si", 0.3333, 0.5, 0.1596], ["Si", 0.5, 0.8333, 0.1596], ["Si", 0.5, 0.3333, 0.1596], ["Si", 0.6667, 0.6667, 0.1596], ["Si", 0.8333, 0.0, 0.1596], ["Si", 0.6667, 0.1667, 0.1596], ["Si", 0.8333, 0.5, 0.1596], ["Si", 0.0, 0.8333, 0.1596], ["Si", 0.0, 0.3333, 0.1596], ["C", 1.0, 0.5, 0.1727], ["C", 0.1667, 0.8333, 0.1727], ["C", 0.0, 0.0, 0.1727], ["C", 0.1667, 0.3333, 0.1727], ["C", 0.3333, 0.6667, 0.1727], ["C", 0.3333, 0.1667, 0.1727], ["C", 0.5, 0.5, 0.1727], ["C", 0.6667, 0.8333, 0.1727], ["C", 0.5, 1.0, 0.1727], ["C", 0.6667, 0.3333, 0.1727], ["C", 0.8333, 0.6667, 0.1727], ["C", 0.8333, 0.1667, 0.1727], ["Si", 1.0, 0.5, 0.2128], ["Si", 0.1667, 0.8333, 0.2128], ["Si", 0.0, 0.0, 0.2128], ["Si", 0.1667, 0.3333, 0.2128], ["Si", 0.3333, 0.6667, 0.2128], ["Si", 0.3333, 0.1667, 0.2128], ["Si", 0.5, 0.5, 0.2128], ["Si", 0.6667, 0.8333, 0.2128], ["Si", 0.5, 1.0, 0.2128], ["Si", 0.6667, 0.3333, 0.2128], ["Si", 0.8333, 0.6667, 0.2128], ["Si", 0.8333, 0.1667, 0.2128], ["C", 0.1667, 0.6667, 0.2261], ["C", 0.3333, 0.0, 0.2261], ["C", 0.1667, 0.1667, 0.2261], ["C", 0.3333, 0.5, 0.2261], ["C", 0.5, 0.8333, 0.2261], ["C", 0.5, 0.3333, 0.2261], ["C", 0.6667, 0.6667, 0.2261], ["C", 0.8333, 0.0, 0.2261], ["C", 0.6667, 0.1667, 0.2261], ["C", 0.8333, 0.5, 0.2261], ["C", 0.0, 0.8333, 0.2261], ["C", 0.0, 0.3333, 0.2261], ["H", 0.1667, 0.6667, 0.2487], ["H", 0.3333, 0.0, 0.2487], ["H", 0.1667, 0.1667, 0.2487], ["H", 0.3333, 0.5, 0.2487], ["H", 0.5, 0.8333, 0.2487], ["H", 0.5, 0.3333, 0.2487], ["H", 0.6667, 0.6667, 0.2487], ["H", 0.8333, 0.0, 0.2487], ["H", 0.6667, 0.1667, 0.2487], ["H", 0.8333, 0.5, 0.2487], ["H", 0.0, 0.8333, 0.2487], ["H", 0.0, 0.3333, 0.2487], ["O", 0.734, 0.3455, 0.7836], ["O", 0.4117, 0.4177, 0.8888], ["Ba", 0.9533, 0.2578, 0.7959], ["O", 0.8339, 0.1797, 0.9636], ["O", 0.178, 0.9684, 0.8932], ["Ba", 0.9054, 0.4191, 0.733], ["O", 0.6191, 0.0047, 0.9158], ["O", 0.3751, 0.51, 0.6588], ["O", 0.0464, 0.2361, 0.9144], ["O", 0.8828, 0.2079, 0.8522], ["Ba", 0.3067, 0.8278, 0.8613], ["O", 0.5127, 0.787, 0.6667], ["O", 0.0949, 0.4956, 0.7662], ["O", 0.4896, 0.4943, 0.6124], ["O", 0.834, 0.6692, 0.964], ["Ta", 0.675, 0.4767, 0.7951], ["Ba", 0.0649, 0.1836, 0.7187], ["Ba", 0.1658, 0.3765, 0.8664], ["Ta", 0.5498, 0.6879, 0.6393], ["O", 0.1419, 0.9686, 0.7189], ["O", 0.001, 0.5119, 0.6153], ["O", 0.3388, 0.1793, 0.614], ["O", 0.2107, 0.8303, 0.9659], ["O", 0.8314, 0.324, 0.9194], ["O", 0.6385, 0.3096, 0.614], ["O", 0.3684, 0.1453, 0.771], ["Ba", 0.338, 0.5053, 0.7674], ["O", 0.821, 0.6232, 0.8167], ["O", 0.3312, 0.997, 0.6641], ["O", 0.7336, 0.9995, 0.8111], ["O", 0.6721, 0.83, 0.6119], ["Ta", 0.6474, 0.1678, 0.9356], ["Ba", 0.996, 0.8921, 0.8524], ["O", 0.1518, 0.3476, 0.9652], ["O", 0.6172, 0.5561, 0.7666], ["O", 0.9948, 0.35, 0.6664], ["Ba", 0.6354, 0.4928, 0.9273], ["Ba", 0.4056, 0.1952, 0.8623], ["O", 0.6296, 0.1799, 0.6692], ["Ta", 0.7076, 0.0166, 0.8496], ["Ba", 0.6647, 0.9901, 0.7029], ["O", 0.5236, 0.2096, 0.9163], ["Ba", 0.0883, 0.7005, 0.7949], ["O", 0.9335, 0.6713, 0.7506], ["O", 0.1906, 0.178, 0.8304], ["O", 0.1475, 0.2159, 0.7738], ["Ba", 0.2204, 0.6841, 0.6525], ["Ba", 0.8496, 0.4355, 0.8616], ["O", 0.1042, 0.5788, 0.8438], ["Ta", 0.9817, 0.2042, 0.6435], ["O", 0.4654, 0.4768, 0.9656], ["Ta", 0.9768, 0.7874, 0.7193], ["O", 0.5283, 0.7816, 0.7434], ["O", 0.2771, 0.9707, 0.8189], ["O", 0.1653, 0.2087, 0.6606], ["O", 0.6871, 0.6573, 0.6563], ["O", 0.4674, 0.3027, 0.6607], ["Ba", 0.2585, 0.1885, 0.9315], ["O", 0.9834, 0.6755, 0.6894], ["O", 0.8458, 0.1819, 0.614], ["Ba", 0.4113, 0.7661, 0.9391], ["O", 0.0317, 0.9255, 0.7907], ["O", 0.157, 0.8307, 0.6149], ["O", 0.5252, 0.8191, 0.8517], ["O", 0.838, 0.1559, 0.7436], ["O", 0.8819, 0.0524, 0.6675], ["O", 0.3333, 0.3737, 0.723], ["O", 0.5861, 0.1042, 0.8491], ["O", 0.1405, 0.534, 0.9151], ["Ta", 0.2041, 0.0992, 0.7948], ["O", 0.6597, 0.3179, 0.966], ["Ba", 0.3973, 0.1872, 0.7167], ["Ta", 0.3352, 0.3389, 0.6409], ["O", 0.9976, 0.0337, 0.6135], ["O", 0.6436, 0.8213, 0.9643], ["O", 0.4952, 0.0092, 0.614], ["O", 0.3704, 0.6718, 0.6131], ["Ba", 0.5257, 0.0579, 0.7922], ["O", 0.8233, 0.6432, 0.8876], ["O", 0.7953, 0.9254, 0.8712], ["O", 0.1727, 0.3324, 0.6138], ["Ba", 0.8388, 0.963, 0.925], ["O", 0.0311, 0.0099, 0.9639], ["O", 0.005, 0.4979, 0.9661], ["Ba", 0.6041, 0.6317, 0.8588], ["Ta", 0.0202, 0.3692, 0.9359], ["Ba", 0.5495, 0.6084, 0.7081], ["O", 0.5304, 0.3988, 0.8219], ["Ba", 0.8075, 0.4573, 0.6531], ["O", 0.8331, 0.8344, 0.7158], ["Ta", 0.4835, 0.1321, 0.6432], ["Ba", 0.0307, 0.7313, 0.9254], ["O", 0.5158, 0.0218, 0.9658], ["Ba", 0.7606, 0.8524, 0.7705], ["Ba", 0.0461, 0.9161, 0.653]]}, "structure_after_r2scan": {"lattice_angstrom": [[9.228, 5.328, 0.0], [-9.228, 5.328, 0.0], [0.0, 0.0, 47.339]], "sites_fractional": [["Si", 0.0033, 0.5022, 0.5814], ["Si", 0.1652, 0.8303, 0.5811], ["Si", 0.9976, 0.0066, 0.5799], ["Si", 0.1658, 0.3327, 0.5789], ["Si", 0.3388, 0.6664, 0.5794], ["Si", 0.3308, 0.1645, 0.5787], ["Si", 0.4947, 0.4936, 0.5778], ["Si", 0.6678, 0.8366, 0.578], ["Si", 0.498, 0.9986, 0.5793], ["Si", 0.6576, 0.3246, 0.5802], ["Si", 0.832, 0.6658, 0.5719], ["Si", 0.8332, 0.1685, 0.5795], ["C", 0.169, 0.6667, 0.5667], ["C", 0.3306, 0.9979, 0.5662], ["C", 0.1662, 0.1665, 0.5655], ["C", 0.3319, 0.498, 0.5651], ["C", 0.5009, 0.8345, 0.5654], ["C", 0.4977, 0.3305, 0.5651], ["C", 0.6635, 0.6645, 0.5655], ["C", 0.8323, 0.002, 0.5653], ["C", 0.6657, 0.1651, 0.5659], ["C", 0.8304, 0.4963, 0.5673], ["C", 0.9989, 0.8357, 0.5667], ["C", 0.0, 0.3348, 0.5663], ["Si", 0.1678, 0.6666, 0.5267], ["Si", 0.3328, 0.9992, 0.5263], ["Si", 0.1665, 0.1668, 0.5259], ["Si", 0.3321, 0.499, 0.5257], ["Si", 0.5, 0.8343, 0.5259], ["Si", 0.499, 0.3321, 0.5257], ["Si", 0.6655, 0.6661, 0.5249], ["Si", 0.8331, 0.0011, 0.5258], ["Si", 0.6662, 0.1659, 0.5262], ["Si", 0.8327, 0.4984, 0.5258], ["Si", 0.0006, 0.8346, 0.5256], ["Si", 0.0006, 0.334, 0.5264], ["C", 0.1667, 0.5, 0.5125], ["C", 0.3333, 0.8333, 0.5125], ["C", 0.1667, 1.0, 0.5125], ["C", 0.3333, 0.3333, 0.5125], ["C", 0.5, 0.6667, 0.5125], ["C", 0.5, 0.1667, 0.5125], ["C", 0.6667, 0.5, 0.5125], ["C", 0.8333, 0.8333, 0.5125], ["C", 0.6667, 1.0, 0.5125], ["C", 0.8333, 0.3333, 0.5125], ["C", 0.0, 0.6667, 0.5125], ["C", 0.0, 0.1667, 0.5125], ["Si", 0.1667, 0.5, 0.4725], ["Si", 0.3333, 0.8333, 0.4725], ["Si", 0.1667, 1.0, 0.4725], ["Si", 0.3333, 0.3333, 0.4725], ["Si", 0.5, 0.6667, 0.4725], ["Si", 0.5, 0.1667, 0.4725], ["Si", 0.6667, 0.5, 0.4725], ["Si", 0.8333, 0.8333, 0.4725], ["Si", 0.6667, 1.0, 0.4725], ["Si", 0.8333, 0.3333, 0.4725], ["Si", 0.0, 0.6667, 0.4725], ["Si", 0.0, 0.1667, 0.4725], ["C", 0.1667, 0.6667, 0.4592], ["C", 0.3333, 0.0, 0.4592], ["C", 0.1667, 0.1667, 0.4592], ["C", 0.3333, 0.5, 0.4592], ["C", 0.5, 0.8333, 0.4592], ["C", 0.5, 0.3333, 0.4592], ["C", 0.6667, 0.6667, 0.4592], ["C", 0.8333, 0.0, 0.4592], ["C", 0.6667, 0.1667, 0.4592], ["C", 0.8333, 0.5, 0.4592], ["C", 0.0, 0.8333, 0.4592], ["C", 0.0, 0.3333, 0.4592], ["Si", 0.1667, 0.6667, 0.4193], ["Si", 0.3333, 0.0, 0.4193], ["Si", 0.1667, 0.1667, 0.4193], ["Si", 0.3333, 0.5, 0.4193], ["Si", 0.5, 0.8333, 0.4193], ["Si", 0.5, 0.3333, 0.4193], ["Si", 0.6667, 0.6667, 0.4193], ["Si", 0.8333, 0.0, 0.4193], ["Si", 0.6667, 0.1667, 0.4193], ["Si", 0.8333, 0.5, 0.4193], ["Si", 0.0, 0.8333, 0.4193], ["Si", 0.0, 0.3333, 0.4193], ["C", 1.0, 0.5, 0.4061], ["C", 0.1667, 0.8333, 0.4061], ["C", 0.0, 0.0, 0.4061], ["C", 0.1667, 0.3333, 0.4061], ["C", 0.3333, 0.6667, 0.4061], ["C", 0.3333, 0.1667, 0.4061], ["C", 0.5, 0.5, 0.4061], ["C", 0.6667, 0.8333, 0.4061], ["C", 0.5, 1.0, 0.4061], ["C", 0.6667, 0.3333, 0.4061], ["C", 0.8333, 0.6667, 0.4061], ["C", 0.8333, 0.1667, 0.4061], ["Si", 1.0, 0.5, 0.3661], ["Si", 0.1667, 0.8333, 0.3661], ["Si", 0.0, 0.0, 0.3661], ["Si", 0.1667, 0.3333, 0.3661], ["Si", 0.3333, 0.6667, 0.3661], ["Si", 0.3333, 0.1667, 0.3661], ["Si", 0.5, 0.5, 0.3661], ["Si", 0.6667, 0.8333, 0.3661], ["Si", 0.5, 1.0, 0.3661], ["Si", 0.6667, 0.3333, 0.3661], ["Si", 0.8333, 0.6667, 0.3661], ["Si", 0.8333, 0.1667, 0.3661], ["C", 0.1667, 0.6667, 0.3528], ["C", 0.3333, 0.0, 0.3528], ["C", 0.1667, 0.1667, 0.3528], ["C", 0.3333, 0.5, 0.3528], ["C", 0.5, 0.8333, 0.3528], ["C", 0.5, 0.3333, 0.3528], ["C", 0.6667, 0.6667, 0.3528], ["C", 0.8333, 0.0, 0.3528], ["C", 0.6667, 0.1667, 0.3528], ["C", 0.8333, 0.5, 0.3528], ["C", 0.0, 0.8333, 0.3528], ["C", 0.0, 0.3333, 0.3528], ["H", 0.1667, 0.6667, 0.3302], ["H", 0.3333, 0.0, 0.3302], ["H", 0.1667, 0.1667, 0.3302], ["H", 0.3333, 0.5, 0.3302], ["H", 0.5, 0.8333, 0.3302], ["H", 0.5, 0.3333, 0.3302], ["H", 0.6667, 0.6667, 0.3302], ["H", 0.8333, 0.0, 0.3302], ["H", 0.6667, 0.1667, 0.3302], ["H", 0.8333, 0.5, 0.3302], ["H", 0.0, 0.8333, 0.3302], ["H", 0.0, 0.3333, 0.3302], ["Si", 0.9985, 0.4975, 0.9999], ["Si", 0.1718, 0.8339, 0.9979], ["Si", 0.006, 0.9984, 0.9978], ["Si", 0.1639, 0.3369, 0.9996], ["Si", 0.3321, 0.6669, 0.0081], ["Si", 0.3357, 0.1694, 0.008], ["Si", 0.4975, 0.4993, 0.9985], ["Si", 0.6655, 0.8288, 0.9975], ["Si", 0.5061, 0.0075, 0.9988], ["Si", 0.6702, 0.3326, 0.9997], ["Si", 0.8341, 0.6675, 0.9974], ["Si", 0.8355, 0.1674, 0.9986], ["C", 0.165, 0.6662, 0.0138], ["C", 0.3365, 0.0017, 0.0129], ["C", 0.1682, 0.1706, 0.013], ["C", 0.3326, 0.5, 0.0137], ["C", 0.5006, 0.8363, 0.0124], ["C", 0.5035, 0.3357, 0.0135], ["C", 0.6657, 0.665, 0.0123], ["C", 0.835, 0.9984, 0.011], ["C", 0.67, 0.1671, 0.0135], ["C", 0.8339, 0.5011, 0.0127], ["C", 0.0037, 0.8327, 0.0121], ["C", 0.9989, 0.3322, 0.0138], ["Si", 0.1648, 0.666, 0.0538], ["Si", 0.3337, 0.9999, 0.0536], ["Si", 0.1656, 0.1669, 0.0536], ["Si", 0.3331, 0.4997, 0.0539], ["Si", 0.5013, 0.8347, 0.0534], ["Si", 0.5019, 0.3347, 0.0537], ["Si", 0.6672, 0.6667, 0.0521], ["Si", 0.8336, 0.9988, 0.0517], ["Si", 0.6679, 0.167, 0.0529], ["Si", 0.8333, 0.5, 0.0524], ["Si", 0.9999, 0.8326, 0.052], ["Si", 0.9989, 0.3326, 0.053], ["C", 0.1667, 0.5, 0.0664], ["C", 0.3333, 0.8333, 0.0664], ["C", 0.1667, 1.0, 0.0664], ["C", 0.3333, 0.3333, 0.0664], ["C", 0.5, 0.6667, 0.0664], ["C", 0.5, 0.1667, 0.0664], ["C", 0.6667, 0.5, 0.0664], ["C", 0.8333, 0.8333, 0.0664], ["C", 0.6667, 1.0, 0.0664], ["C", 0.8333, 0.3333, 0.0664], ["C", 0.0, 0.6667, 0.0664], ["C", 0.0, 0.1667, 0.0664], ["Si", 0.1667, 0.5, 0.1064], ["Si", 0.3333, 0.8333, 0.1064], ["Si", 0.1667, 1.0, 0.1064], ["Si", 0.3333, 0.3333, 0.1064], ["Si", 0.5, 0.6667, 0.1064], ["Si", 0.5, 0.1667, 0.1064], ["Si", 0.6667, 0.5, 0.1064], ["Si", 0.8333, 0.8333, 0.1064], ["Si", 0.6667, 1.0, 0.1064], ["Si", 0.8333, 0.3333, 0.1064], ["Si", 0.0, 0.6667, 0.1064], ["Si", 0.0, 0.1667, 0.1064], ["C", 0.1667, 0.6667, 0.1197], ["C", 0.3333, 0.0, 0.1197], ["C", 0.1667, 0.1667, 0.1197], ["C", 0.3333, 0.5, 0.1197], ["C", 0.5, 0.8333, 0.1197], ["C", 0.5, 0.3333, 0.1197], ["C", 0.6667, 0.6667, 0.1197], ["C", 0.8333, 0.0, 0.1197], ["C", 0.6667, 0.1667, 0.1197], ["C", 0.8333, 0.5, 0.1197], ["C", 0.0, 0.8333, 0.1197], ["C", 0.0, 0.3333, 0.1197], ["Si", 0.1667, 0.6667, 0.1596], ["Si", 0.3333, 0.0, 0.1596], ["Si", 0.1667, 0.1667, 0.1596], ["Si", 0.3333, 0.5, 0.1596], ["Si", 0.5, 0.8333, 0.1596], ["Si", 0.5, 0.3333, 0.1596], ["Si", 0.6667, 0.6667, 0.1596], ["Si", 0.8333, 0.0, 0.1596], ["Si", 0.6667, 0.1667, 0.1596], ["Si", 0.8333, 0.5, 0.1596], ["Si", 0.0, 0.8333, 0.1596], ["Si", 0.0, 0.3333, 0.1596], ["C", 1.0, 0.5, 0.1727], ["C", 0.1667, 0.8333, 0.1727], ["C", 0.0, 0.0, 0.1727], ["C", 0.1667, 0.3333, 0.1727], ["C", 0.3333, 0.6667, 0.1727], ["C", 0.3333, 0.1667, 0.1727], ["C", 0.5, 0.5, 0.1727], ["C", 0.6667, 0.8333, 0.1727], ["C", 0.5, 1.0, 0.1727], ["C", 0.6667, 0.3333, 0.1727], ["C", 0.8333, 0.6667, 0.1727], ["C", 0.8333, 0.1667, 0.1727], ["Si", 1.0, 0.5, 0.2128], ["Si", 0.1667, 0.8333, 0.2128], ["Si", 0.0, 0.0, 0.2128], ["Si", 0.1667, 0.3333, 0.2128], ["Si", 0.3333, 0.6667, 0.2128], ["Si", 0.3333, 0.1667, 0.2128], ["Si", 0.5, 0.5, 0.2128], ["Si", 0.6667, 0.8333, 0.2128], ["Si", 0.5, 1.0, 0.2128], ["Si", 0.6667, 0.3333, 0.2128], ["Si", 0.8333, 0.6667, 0.2128], ["Si", 0.8333, 0.1667, 0.2128], ["C", 0.1667, 0.6667, 0.2261], ["C", 0.3333, 0.0, 0.2261], ["C", 0.1667, 0.1667, 0.2261], ["C", 0.3333, 0.5, 0.2261], ["C", 0.5, 0.8333, 0.2261], ["C", 0.5, 0.3333, 0.2261], ["C", 0.6667, 0.6667, 0.2261], ["C", 0.8333, 0.0, 0.2261], ["C", 0.6667, 0.1667, 0.2261], ["C", 0.8333, 0.5, 0.2261], ["C", 0.0, 0.8333, 0.2261], ["C", 0.0, 0.3333, 0.2261], ["H", 0.1667, 0.6667, 0.2487], ["H", 0.3333, 0.0, 0.2487], ["H", 0.1667, 0.1667, 0.2487], ["H", 0.3333, 0.5, 0.2487], ["H", 0.5, 0.8333, 0.2487], ["H", 0.5, 0.3333, 0.2487], ["H", 0.6667, 0.6667, 0.2487], ["H", 0.8333, 0.0, 0.2487], ["H", 0.6667, 0.1667, 0.2487], ["H", 0.8333, 0.5, 0.2487], ["H", 0.0, 0.8333, 0.2487], ["H", 0.0, 0.3333, 0.2487], ["O", 0.728, 0.3171, 0.7871], ["O", 0.4, 0.3889, 0.8883], ["Ba", 0.9379, 0.2112, 0.7981], ["O", 0.8382, 0.1815, 0.9638], ["O", 0.1696, 0.9446, 0.893], ["Ba", 0.8918, 0.377, 0.735], ["O", 0.6519, 0.0222, 0.9142], ["O", 0.3716, 0.4997, 0.6587], ["O", 0.044, 0.2245, 0.9153], ["O", 0.8528, 0.1678, 0.8553], ["Ba", 0.2789, 0.794, 0.8618], ["O", 0.5047, 0.7755, 0.6664], ["O", 0.0799, 0.4458, 0.7683], ["O", 0.4863, 0.4879, 0.6125], ["O", 0.833, 0.6691, 0.9636], ["Ta", 0.6639, 0.4489, 0.7951], ["Ba", 0.0543, 0.146, 0.7198], ["Ba", 0.1506, 0.3472, 0.8669], ["Ta", 0.5456, 0.6797, 0.6389], ["O", 0.1379, 0.9401, 0.7192], ["O", 0.0004, 0.5082, 0.6151], ["O", 0.3371, 0.1742, 0.6137], ["O", 0.2058, 0.8332, 0.9651], ["O", 0.842, 0.3321, 0.9199], ["O", 0.6351, 0.3027, 0.614], ["O", 0.3596, 0.1167, 0.7715], ["Ba", 0.3264, 0.4535, 0.7676], ["O", 0.8056, 0.599, 0.8165], ["O", 0.3241, 0.9875, 0.6634], ["O", 0.6834, 0.9233, 0.8193], ["O", 0.6697, 0.8244, 0.612], ["Ta", 0.6595, 0.1718, 0.9356], ["Ba", 0.9767, 0.858, 0.8517], ["O", 0.1551, 0.343, 0.9656], ["O", 0.6123, 0.5222, 0.7646], ["O", 0.9883, 0.3332, 0.6665], ["Ba", 0.628, 0.4845, 0.927], ["Ba", 0.3887, 0.1679, 0.8614], ["O", 0.6219, 0.164, 0.6697], ["Ta", 0.6814, 0.9788, 0.8569], ["Ba", 0.6557, 0.9629, 0.7034], ["O", 0.5319, 0.2048, 0.9153], ["Ba", 0.0732, 0.6589, 0.7951], ["O", 0.9331, 0.6301, 0.7493], ["O", 0.1649, 0.1366, 0.8293], ["O", 0.1314, 0.1764, 0.7732], ["Ba", 0.2186, 0.6794, 0.6524], ["Ba", 0.8281, 0.4023, 0.8617], ["O", 0.086, 0.5382, 0.8439], ["Ta", 0.9763, 0.1881, 0.6436], ["O", 0.4656, 0.4736, 0.9657], ["Ta", 0.9724, 0.7591, 0.72], ["O", 0.5219, 0.7474, 0.741], ["O", 0.2584, 0.9357, 0.818], ["O", 0.1598, 0.1941, 0.6602], ["O", 0.6854, 0.6512, 0.6556], ["O", 0.4643, 0.293, 0.6607], ["Ba", 0.258, 0.1681, 0.9309], ["O", 0.9775, 0.6593, 0.6881], ["O", 0.8434, 0.176, 0.6141], ["Ba", 0.4311, 0.7753, 0.9324], ["O", 0.0171, 0.8861, 0.7873], ["O", 0.1507, 0.8247, 0.6147], ["O", 0.5027, 0.7922, 0.8727], ["O", 0.8172, 0.1112, 0.7476], ["O", 0.8745, 0.035, 0.6673], ["O", 0.324, 0.336, 0.7222], ["O", 0.5529, 0.0571, 0.8499], ["O", 0.1504, 0.526, 0.9157], ["Ta", 0.1884, 0.058, 0.7942], ["O", 0.6606, 0.3188, 0.9658], ["Ba", 0.3956, 0.1552, 0.7164], ["Ta", 0.33, 0.3278, 0.6409], ["O", 0.9951, 0.0272, 0.6135], ["O", 0.6424, 0.8179, 0.9639], ["O", 0.492, 0.0018, 0.6138], ["O", 0.368, 0.6666, 0.613], ["Ba", 0.5193, 0.0331, 0.7945], ["O", 0.8139, 0.6146, 0.8866], ["O", 0.7868, 0.8912, 0.8741], ["O", 0.1701, 0.326, 0.6139], ["Ba", 0.8464, 0.9493, 0.9263], ["O", 0.037, 0.012, 0.9647], ["O", 0.0095, 0.4971, 0.966], ["Ba", 0.5907, 0.6081, 0.8593], ["Ta", 0.0275, 0.3638, 0.9366], ["Ba", 0.5434, 0.5778, 0.7073], ["O", 0.5126, 0.3763, 0.8206], ["Ba", 0.8086, 0.4389, 0.6529], ["O", 0.8285, 0.807, 0.7173], ["Ta", 0.4794, 0.1229, 0.6431], ["Ba", 0.0231, 0.7031, 0.9258], ["O", 0.5208, 0.0204, 0.9645], ["Ba", 0.7418, 0.8227, 0.771], ["Ba", 0.028, 0.8947, 0.653]]}, "definitions": "The barrier for holes is the channel's valence edge less the insulator's, and that for electrons is the insulator's conduction edge less the channel's. By our own rule, the glass's valence edge passes over one filled level for every 20 anions, which in oxides usually puts it 0.2 to 0.7 eV under the highest, and with nitrogen can put it further. Its conduction edge passes over up to as many empty levels that are spread over fewer than ten atoms.", "run_times": ["r²SCAN and HSE06 on the channel's crystal (8 atoms): 8 s on 16 vCPUs (Intel Xeon).", "melt, quench and vibrations of the glass with PET-MAD, 6 runs (98 atoms): 1,213 to 2,174 s each on 4 vCPUs (AMD EPYC, Intel Xeon).", "r²SCAN relaxation of the glass in the DFT code, 6 runs (98 atoms): 298 to 1,382 s each on 16 vCPUs (Intel Xeon).", "levels of the glass in the DFT code, once with HSE06 and twice with dielectric-dependent PBE0, 6 runs (98 atoms): 363 to 659 s each on 16 vCPUs (AMD EPYC, Intel Xeon).", "melt and quench of the insulator on the channel with PET-MAD, 10 runs (263 atoms): 556 to 2,105 s each on 16 vCPUs (AMD EPYC, Intel Xeon).", "r²SCAN relaxation of the stack in the DFT code, 10 runs (359 atoms): 225 to 705 s each on 16 vCPUs (Intel Xeon)."]}